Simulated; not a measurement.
{"formula": "ZrV2O6", "space_group": "Cm", "property": "surface energy and band edges", "of": {"face": "(1 0 -1)", "terminations": ["O, with O at 0.36 Å and V at 0.73 Å beneath it as cut", "O, with O at 0.25 Å and VO at 0.72 Å beneath it as cut"]}, "method": {"name": "r²SCAN+U (U = 1 eV on V) on a slab", "program": "dft"}, "notes": ["The cut breaks 6.3 V–O (2.00 to 2.10 Å) and 6.3 Zr–O (2.09 to 2.13 Å) bonds per nm², for the two new faces together.", "The slab's two sides differ, so its energy and stress are their means, and any pair of numbers is in the order of the terminations.", "With a U, the d or f electrons at a face may have several states, and no other was sought.", "The slab is bare and stoichiometric. A learned potential (PET-OMat) chose its cut.", "The remaining notes are on the crystal's structure and ground state.", "r²SCAN+U can choose the wrong magnetic order, or give one to a crystal that really has none.", "A U can give moments to a compound with one d electron that really has none, as it does the metal SrVO₃, and VO₂, whose ions really pair."], "caution": "Some of these results are doubtful; see the notes after them.", "structure": {"cell": {"a": 9.677, "b": 3.642, "c": 6.553, "beta": 118.35}, "sites": [["Zr", "2a", 0, 0, 0], ["V", "2a", 0.165, 0, 0.6087], ["V", "2a", 0.8012, 0, 0.3581], ["O", "2a", 0.0132, 0, 0.6849], ["O", "2a", 0.2367, 0, 0.3525], ["O", "2a", 0.3469, 0, 0.8836], ["O", "2a", 0.6303, 0, 0.0659], ["O", "2a", 0.7109, 0, 0.5765], ["O", "2a", 0.9512, 0, 0.278]], "relaxed_in": "r²SCAN+U (U = 1 eV on V)", "starting_structure": "a calculated one from the Alexandria database", "slab": {"atoms": 108, "thickness_A": 19.2, "surface_cell": {"a": 7.28, "b": 8.74, "gamma": 90.0}}}, "values": {"mean_surface_energy_J_per_m2": null, "ionisation_energy_eV": null, "electron_affinity_eV": null}, "ground_state": {"method": "r²SCAN+U", "program": "dft", "energy_above_hull_meV_per_atom": 63, "magnetic_order": "antiferromagnetic"}, "notes_on_the_results": {"notes": ["Those differ slightly, which adds to the error of any difference between the runs, and can by itself fail a check.", "As cut, the slab has an electric field inside, from a polar cut or from charge that passes between its sides, and it wasn't relaxed. Another termination of this face needn't have one. Such a field tilts a slab's levels, and makes its energy depend on its thickness. So its figures are unreliable, and none is given as a value."], "on_the_method": {"known_error": "None applies, since it gives no value."}}, "run_times": {"this_property": ["The learned potential PET-OMat, first guess at the structure, which DFT may not use (18 atoms): 7 s on 4 vCPUs (AMD EPYC).", "The learned potential PET-OMat, screening and relaxations of candidate slabs, 7 runs: from 86 s (at most 96 atoms, 1 face) to 7.8 min (at most 96 atoms, 14 faces) on 16 vCPUs, summing to 23 min.", "r²SCAN+U single point (90 atoms, 9 k-points, spin-polarised, cell with vacuum): 29 min on 16 vCPUs (AMD EPYC).", "r²SCAN+U single point (144 atoms, 6 k-points, spin-polarised, cell with vacuum): 39 min on 32 vCPUs (AMD EPYC).", "r²SCAN+U single point, 14 runs (spin-polarised): from 13 s (18 atoms, 60 k-points) to 22 min (90 atoms, 64 k-points, cell with vacuum) on 16 vCPUs (AMD EPYC), summing to 84 min.", "r²SCAN+U single point, 2 runs (spin-polarised, cell with vacuum): 25 min (108 atoms, 56 k-points) and 33 min (144 atoms, 40 k-points) on 32 vCPUs (AMD EPYC).", "r²SCAN+U relaxation in a fixed cell, 6 runs (spin-polarised): from 31 s (18 atoms, 63 k-points, 8 steps) to 23 min (90 atoms, 25 k-points, cell with vacuum, 11 steps) on 16 vCPUs (AMD EPYC), summing to 66 min.", "r²SCAN+U single point, with its SCF unconverged, 2 runs (90 atoms, 9 k-points, spin-polarised, cell with vacuum): 39 to 65 min each on 16 vCPUs (AMD EPYC).", "r²SCAN+U single point, with its SCF unconverged (144 atoms, 6 k-points, spin-polarised, cell with vacuum): 60 min on 32 vCPUs (AMD EPYC).", "r²SCAN+U single point, unfinished, 2 runs (90 atoms, 9 k-points, spin-polarised, cell with vacuum): 5.0 h each on 32 vCPUs (AMD EPYC).", "r²SCAN+U single point, out of memory (144 atoms, 6 k-points, spin-polarised, cell with vacuum): 12 s on 32 vCPUs (Intel Xeon).", "r²SCAN+U single point with band energies (18 atoms, 36 k-points, bands at 1 k-point, spin-polarised): 20 s on 4 vCPUs (AMD EPYC).", "HSE06 single point with band energies (18 atoms, 36 k-points, bands at 4 k-points, spin-polarised): 73 s on 16 vCPUs (AMD EPYC).", "Together these used 486 vCPU-hours.", "These runs were for 6 cuts of its faces together."]}}